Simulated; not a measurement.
{"formula": "CsNbS6", "space_group": "Cc", "property": "refractive index and optical absorption", "method": {"name": "r²SCAN+rVV10 by independent particles, moved to HSE06's gap, without excitons, local fields, phonons or spin–orbit coupling", "program": "dft", "known_error": "In our tests on 54 crystals with direct gaps over 1.2 eV, it missed the refractive index measured below the gap by 3% on average, while Abbe numbers were about a quarter too high, and absorption near the edge was often only half the measured."}, "notes": ["The onsets share the error of HSE06's gap. In our tests on 150 semiconductors to which it gave 1 to 4 eV, HSE06 missed the measured gap by 0.3 eV on average, and was up to about 1 eV too narrow in ionic ones.", "Coordinates of k are in the reciprocal axes of the conventional cell.", "The remaining notes are on the crystal's structure and ground state.", "The gap in r²SCAN+rVV10 is typically 20 to 30% too narrow, by our tests."], "caution": "The crystal's structure or ground state is in some doubt; see the notes after the results.", "structure": {"cell": {"a": 8.473, "b": 14.114, "c": 7.187, "beta": 83.52}, "sites": [["Cs", "4a", 0, 0.1615, 0], ["Nb", "4a", 0.0163, 0.4832, 0.6787], ["S", "4a", 0.0874, 0.3158, 0.5713], ["S", "4a", 0.199, 0.3782, 0.1105], ["S", "4a", 0.2301, 0.0368, 0.3145], ["S", "4a", 0.2427, 0.4768, 0.8982], ["S", "4a", 0.3875, 0.1012, 0.4705], ["S", "4a", 0.4208, 0.1192, 0.9273]], "relaxed_in": "r²SCAN+rVV10", "starting_structure": "a guess, made by putting other elements into another crystal's structure, and relaxing or resizing it with learned potentials"}, "values": {"refractive_index_at_long_wavelengths": 2.41, "electronic_permittivity": 5.79, "refractive_index_at_589_nm": 2.59, "refractive_index_at_589_nm_by_polarisation": {"at 19° from a": 2.47, "along b": 2.55, "at 13° from c": 2.75}, "birefringence_at_long_wavelengths": 0.221, "birefringence_at_589_nm": 0.275, "abbe_number": null, "onset_of_direct_absorption_at_1_per_μm_eV": 2.75, "onset_above_band_gap_eV": 0.08, "onset_of_direct_absorption_at_10_per_μm_eV": 2.96, "direct_absorption_at_589_nm_per_μm": 0, "efficiency_of_an_ideal_solar_cell_0.5_μm_thick_by_direct_absorption_percent": 7.6}, "ground_state": {"method": "r²SCAN+rVV10", "program": "dft", "energy_above_hull_meV_per_atom": 4, "magnetic_order": "none"}, "notes_on_the_results": {"notes": ["Every transition is moved up by 0.70 eV, which makes the least direct gap 2.74 eV, as in HSE06. The band gap in HSE06 is 2.67 eV, and without phonons nothing is absorbed between the two.", "The transition across r²SCAN+rVV10's least direct gap, at a point near k = (0.07, 0, −0.19), is weak: its Kane energy 2|p|²/m is 0.08 eV, as a mean over polarisations. The first transition at that point whose mean Kane energy is 1 eV or more lies 1.72 eV higher.", "Some polarisation reaches 1 per μm at 2.74 eV, and at 2.87 eV all of them do, a spread of 0.13 eV. The first polarisation lies at 46° from a and the last at 23° from a, 68° apart.", "Up to 10 eV, the mean ε₂, smoothed by 0.1 eV, has peaks of 7.1 at 4.6 eV, 7.0 at 5.1 eV, 6.5 at 5.8 eV and 5.9 at 7.2 eV.", "The mean index rises by 0.2091 from 656 to 486 nm, for an Abbe number of 7.6, which doesn't count, since the crystal absorbs at or near those wavelengths.", "Sunlight (AM1.5G) offers 4.3 mA/cm² above the band gap of 2.67 eV, of which a film 500 nm thick on a mirror, with no reflection at its front, absorbs 3.5 by direct transitions. With only the radiative loss of a perfect absorber with that gap, a film's efficiency would be 7.6%.", "The remaining notes are on the crystal's structure and ground state.", "The crystal's relaxation moved far from the starting structure."]}, "run_times": {"this_property": ["HSE06 single point with band energies (16 atoms, 24 k-points, bands at 6 k-points): 42 s on 16 vCPUs (Intel Xeon).", "r²SCAN+rVV10 single point with independent-particle optics (16 atoms, 40 k-points, 20-point k-mesh for the optics, 145 bands, k·p interpolation between the k-points): 2.3 min on 4 vCPUs (Intel Xeon).", "r²SCAN+rVV10 single point with independent-particle optics (16 atoms, 40 k-points, 1 k-point for the optics, 39 empty bands): 78 s on 4 vCPUs (Intel Xeon).", "Together these used 26 vCPU-minutes."]}}